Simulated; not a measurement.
{"formula": "FrK2Au3Bi2", "space_group": "R-3m", "property": "spin–orbit splittings at the band edges", "method": {"name": "r²SCAN with spin–orbit coupling", "program": "dft", "known_error": "In our tests on 11 semiconductors with no atom heavier than tellurium, r²SCAN's split-off energies were typically 5% under the measured ones (in Carrier and Wei, arXiv:cond-mat/0403409), while its gaps are usually too narrow, and its spin splittings have had only one test against measurement (Sakano et al., arXiv:1205.3005)."}, "notes": ["The bands, and so the gap, were made self-consistent with spin–orbit coupling, with no atom moved.", "The crystal has an inversion, which with time reversal keeps every level twofold, so no band's spins are split.", "Coordinates of k are in the reciprocal axes of the conventional cell.", "The remaining notes are on the crystal's structure and ground state.", "Nearly all the compounds of Fr from which the hull is built are copies of like elements' compounds, so a missing competing phase is likelier than usual.", "Without spin–orbit coupling, the gap in r²SCAN+rVV10 of a compound of Pb, Bi or Po can be far wider than the real one, as it is in PbTe and Bi₂Te₃.", "With spin–orbit coupling a gap in r²SCAN+rVV10 is usually too narrow, so it needn't be nearer the real one than the gap without."], "values": {"r²SCAN_gap_without_the_coupling_eV": 0.99, "r²SCAN_gap_with_the_coupling_eV": 0.79, "valence_top_at": "zone-boundary point k = (0, 0, 1.5)", "conduction_bottom_at": "zone-boundary point k = (0, 0, 1.5)", "valence_spin_splitting_meV": 0, "valence_spin_splitting_coefficient_α_eV_Å": 0, "conduction_spin_splitting_meV": 0, "conduction_spin_splitting_coefficient_α_eV_Å": 0}, "structure": {"cell": {"a": 6.359, "c": 22.23}, "sites": [["Fr", "3a", 0, 0, 0], ["K", "6c", 0, 0, 0.4233], ["Au", "9d", 0.5, 0, 0.5], ["Bi", "6c", 0, 0, 0.259]], "relaxed_in": "r²SCAN+rVV10", "starting_structure": "a guess, made by putting other elements into another crystal's structure, with its cell estimated from like compounds, by learned potentials and a fit to DFT's volumes"}, "ground_state": {"method": "r²SCAN+rVV10", "program": "dft", "energy_above_hull_meV_per_atom": 0, "magnetic_order": "none"}, "notes_on_the_results": {"notes": ["Without the coupling, neither edge is a threefold level that lies clear of the other bands, so no split-off energy is given."]}, "run_times": {"this_property": ["r²SCAN single point, 2 runs (8 atoms): 7 s (36 k-points) and 12 s (196 k-points) on 4 vCPUs (AMD EPYC).", "r²SCAN single point with band energies, 3 runs (8 atoms, 108 k-points): from 13 s (bands at 25 k-points) to 29 s (bands at 69 k-points) on 4 vCPUs, summing to 64 s.", "r²SCAN+SOC single point with band energies (8 atoms, 108 k-points, with a search for the band edges over many further k-points): 1.9 min on 16 vCPUs (AMD EPYC).", "Together these used 36 vCPU-minutes."]}}